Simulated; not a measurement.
{"formula": "Li2MnBr6", "space_group": "P-31m", "property": "orbital make-up of the electronic states", "method": {"name": "r²SCAN+U+rVV10 (U = 1.7 eV on Mn), with Löwdin's projections of the states", "program": "our DFT code", "known_error": "In our tests on eleven compounds of Cr to Ni, VASP's U, which acts on other orbitals than our DFT code's, gave the d states 1 to 9 points more of the valence edge, in one made the lowest empty state another band's, and moved the d states' centre up by up to 0.4 eV and the anion's p down by up to 0.6 in the five where those were compared, while another choice of orbitals often changes a share by 10 to 60% of itself."}, "notes": ["Our DFT code projects the states on free atoms' orbitals, made orthogonal by Löwdin's method, and our own script averages over energy, so counts and shares are approximate.", "A shell's centre is the mean energy of the middle 80% of its filled states, over all its element's atoms, and its marks are the means around their 10% and 90% points. Its count includes its share of the bonds, so a formally empty shell has one too.", "Energies are from the valence-band top, and states are counted down to −12 eV, or −17 for Br 4p. A shell may have gaps between its marks, so its centre is a mean and needn't be a level. Weight in a distant band can pull a mark far out, and the centre too.", "The U lowers the filled states of the shell that it acts on and raises the empty ones, so these figures depend on its size.", "The shares of the highest filled and the lowest empty state are means over any states that are degenerate with them. Those within 0.3 eV can differ, since a flatter band nearby can outweigh that state.", "The rest of the states lies in shells that aren't named, such as most elements' outer s, or in no orbital, as between the atoms. Most metals' empty p shells aren't projected on, so their neighbours' counts and shares take in part of that weight.", "These states are calculated without spin–orbit coupling, which would split Br 4p.", "The remaining notes are on the crystal's structure and ground state.", "Another structure of this formula, one from our own calculations in space group R-3, lies 7 meV per atom below the crystal.", "In our tests on five chlorides and bromides, the gap in r²SCAN with a U was up to 1.5 eV too narrow.", "r²SCAN+U+rVV10 can choose the wrong magnetic order, or give one to a crystal that really has none."], "values": {"filled_shells": {"Mn 3d": {"electrons_per_atom": 5.2, "centre_eV": -4.01, "lower_mark_eV": -4.6, "upper_mark_eV": -2.0}, "Br 4p": {"electrons_per_atom": 5.4, "centre_eV": -1.65, "lower_mark_eV": -3.5, "upper_mark_eV": -0.3}}, "shares_within_0.3_eV_of_the_valence_band_top_percent": {"Br 4p": 99, "Mn 3d": 1, "the rest": 1}, "shares_within_0.3_eV_of_the_conduction_band_bottom_percent": {"Br 4p": 74, "Mn 3d": 25, "the rest": 2}, "shares_of_the_highest_filled_state_percent": {"Br 4p": 100}, "shares_of_the_lowest_empty_state_percent": {"Br 4p": 73, "Mn 3d": 26, "the rest": 2}, "other_spins_edge_below_the_valence_band_top_eV": 0.1, "other_spins_edge_above_the_conduction_band_bottom_eV": 2.25, "top_and_bottom_have_opposite_spins": false}, "structure": {"cell": {"a": 6.477, "c": 6.21}, "sites": [["Li", "2c", "1/3", "2/3", 0], ["Mn", "1a", 0, 0, 0], ["Br", "6k", 0.3111, 0, 0.2337]], "relaxed_in": "r²SCAN+U+rVV10 (U = 1.7 eV on Mn)", "starting_structure": "a guess, made by putting other elements into another crystal's structure, and relaxing or resizing it with learned potentials"}, "ground_state": {"method": "r²SCAN+U+rVV10", "program": "our DFT code", "energy_above_hull_meV_per_atom": 66, "magnetic_order": "ferromagnetic"}, "run_times": {"this_property": ["Our DFT code, r²SCAN+U+rVV10 single point with density of states (9 atoms, 5×5×5 k-mesh, 900-point k-mesh for the density of states, spin-polarised): 30 s on 16 vCPUs (Intel Xeon)."]}}